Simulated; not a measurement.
{"formula": "Cs2NpPuSe4", "space_group": "P2/m", "property": "magnetic ground state among collinear orders", "method": {"name": "r²SCAN+rVV10", "program": "dft", "known_error": "On compounds of Ce, Yb and the actinides in our tests, it told rightly whether a magnet has a net moment or is an antiferromagnet in 29 of 41, and gave moments to 30 of 43 that have no magnetic order."}, "notes": ["The moments are spins alone, and a site's is that within a sphere whose radius is about 0.4 of its atom's shortest bond.", "A label such as Se1 counts that element's sites, in the structure's order.", "The values leave out spin–orbit coupling.", "A partly filled 5f shell has several states in r²SCAN, and a calculation can end in one that is up to 0.1 eV per atom above the lowest, with another gap and another ranking of the magnetic orders.", "The moments on neptunium and plutonium are the spins alone, without the orbital moment, which opposes the spin and is usually as large or larger. The real moments on neptunium and plutonium, and their order, may be quite different, or they may vanish. With five 5f electrons plutonium's real moment is about 1 μB at most, and with six it is zero, so a larger spin here doesn't mean a larger real moment.", "r²SCAN puts the filled 5f levels of neptunium and plutonium too high and the empty ones too low, so the real gap may be much wider than r²SCAN's."], "caution": "Some of these results are doubtful; see the notes after them.", "structure": {"cell": {"a": 7.481, "b": 4.357, "c": 8.673, "beta": 106.9}, "sites": [["Cs", "1a", 0, 0, 0], ["Cs", "1e", 0.5, 0.5, 0], ["Np", "1f", 0, 0.5, 0.5], ["Pu", "1g", 0.5, 0, 0.5], ["Se", "2m", 0.2302, 0, 0.6894], ["Se", "2n", 0.2711, 0.5, 0.3113]], "relaxed_in": "r²SCAN+rVV10", "starting_structure": "a calculated one from the Alexandria database"}, "values": {"magnetic_order": "ferromagnetic", "kind_of_order_is_decided_in_this_method": false, "net_moment_μB_per_formula_unit": 9.0, "magnetisation_T": 0.39, "site_moments_μB": {"Np": 3.73, "Pu": 4.87, "Se1": -0.05, "Se2": -0.06}, "with_spin_orbit": null, "without_it_on_the_same_k_points": null, "list_of_orders": null}, "ground_state": {"method": "r²SCAN+rVV10", "program": "dft", "energy_above_hull_meV_per_atom": 0}, "notes_on_the_results": {"notes": ["The magnetic order is undecided, since the lowest states are too close to rank with confidence. The values are for one of them.", "This is the lowest state found from 13 collinear starts. With the two compared states relaxed and with the full k-points, the lowest of the other orders doesn't lie lower. The best other state turns over less often than the simplest orders do, as with two layers up and two down, or unevenly, as with one spin in four.", "The runs that ranked the magnetic orders may have filled the f orbitals differently, so the energies of the first, rougher runs aren't listed."]}}